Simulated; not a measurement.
{"formula": "PdCu6Zn2", "space_group": "C2/m", "property": "relaxed structure and formation energy", "method": {"name": "r²SCAN", "program": "dft", "known_error": "On alloys and other crystals with few anions or none in our tests, it missed measured formation enthalpies by 0.05 eV per atom and volumes by 1.5% on average. Its competing phases and elements may have used any of our builds. Put on one zero, their energies agreed within 0.13 meV per atom in nine of ten, but about one magnetic run in fifty ended in another state."}, "notes": ["A learned potential took the relaxation's first steps, and DFT finished it. No distortion of lower symmetry was looked for, except any that an order of spins or orbitals brings, so the crystal may be unstable against one.", "The hull is built from a list of measured and predicted phases of these elements, in the same method. Most of those were relaxed by a learned potential and then loosely by DFT, which in a few left the potential's cell as it was.", "In our tests the cohesive energies of 22 transition metals missed by 0.4 eV per atom on average, and a compound carries its elements' errors in proportion.", "The states at the Fermi level are averaged over about 0.1 eV.", "A label such as Cu1 counts that element's sites, in the structure's order.", "The formation energy is relative to fcc Pd (ferromagnetic in r²SCAN, unlike the real metal; the moments lower that metal by about 10 meV per Pd atom), fcc Cu and hcp Zn.", "Our list of phases has no other structure of this formula, so none was compared."], "values": {"formation_energy_eV_per_atom": -0.13, "energy_above_hull_meV_per_atom": 36, "cohesive_energy_eV_per_atom": 3.51, "band_gap_eV": 0.0, "states_at_fermi_level_per_eV_per_atom": 0.28, "unenhanced_sommerfeld_coefficient_mJ_per_K2_per_mol_of_atoms": 0.67, "density_g_per_cm3": 9.3, "volume_Å3_per_atom": 12.27, "magnetic_order": "none", "dimensions_of_bonding": 3, "is_polar": false, "nearest_neighbours_Å": {"Cu–Cu": 2.48, "Cu–Zn": 2.56, "Pd–Cu": 2.61}, "neighbours": {"Pd": "8 Cu (2 at 2.61, 4 at 2.62 and 2 at 2.64 Å) and 4 Zn at 2.61 Å [cuboctahedron]", "Cu1": "8 Cu (1 at 2.48, 2 at 2.54 and 5 at 2.58 Å), 3 Zn (1 at 2.57 and 2 at 2.62 Å) and 1 Pd at 2.64 Å [cuboctahedron]", "Cu2": "9 Cu (3 at 2.54, 4 at 2.58 and 2 at 2.59 Å) and 3 Zn at 2.56 Å [cuboctahedron]", "Cu3": "5 Cu (1 at 2.54, 2 at 2.58 and 2 at 2.66 Å), 4 Zn (2 at 2.57, 1 at 2.61 and 1 at 2.67 Å) and 3 Pd (1 at 2.61 and 2 at 2.62 Å) [cuboctahedron]", "Zn": "10 Cu at 2.56 to 2.67 Å and 2 Pd at 2.61 Å [cuboctahedron]"}, "shortest_distances_of_other_pairs_Å": {"Pd–Pd": 3.66, "Zn–Zn": 3.66}, "lowest_mixture_of_other_formulas": [{"formula": "Cu3Zn", "space_group": "Pm-3m", "share_of_atoms": 0.444, "formation_energy_eV_per_atom": -0.076, "structure_is_by_analogy": true}, {"formula": "Cu", "share_of_atoms": 0.333}, {"formula": "PdZn", "space_group": "P4/mmm", "share_of_atoms": 0.222, "formation_energy_eV_per_atom": -0.596, "structure_is_from": "the Materials Project"}], "energy_above_that_mixture_meV_per_atom": 36}, "structure": {"cell": {"a": 8.214, "b": 3.661, "c": 7.764, "beta": 108.87}, "sites": [["Pd", "2a", 0, 0, 0], ["Cu", "4i", 0.0021, 0, 0.3413], ["Cu", "4i", 0.3343, 0, 0.4459], ["Cu", "4i", 0.3355, 0, 0.1191], ["Zn", "4i", 0.3289, 0, 0.7732]], "relaxed_in": "r²SCAN", "before_relaxation": {"source": "a calculated one from the Alexandria database", "space_group": "C2/m", "cell": {"a": 8.297, "b": 3.762, "c": 7.815, "beta": 109.19}, "sites": [["Pd", "2a", 0, 0, 0], ["Cu", "4i", 0.0022, 0, 0.3411], ["Cu", "4i", 0.3344, 0, 0.4456], ["Cu", "4i", 0.3364, 0, 0.1187], ["Zn", "4i", 0.329, 0, 0.7745]]}}, "notes_on_the_results": {"notes": ["No lower state came from starting with parallel spins."]}, "run_times": {"relaxation_and_ground_state": ["The learned potential PET-MAD, first guess at the structure, which DFT may not use (9 atoms): 12 s on 4 vCPUs (AMD EPYC).", "r²SCAN single point, 4 runs (9 atoms): from 8 s (288 k-points, light settings) to 26 s (288 k-points, spin-polarised, light settings) on 4 vCPUs, summing to 55 s.", "r²SCAN single point (9 atoms, 864 k-points): 9 s on 16 vCPUs (AMD EPYC).", "r²SCAN relaxation, 2 runs (9 atoms): 13 s (320 k-points, 5 steps) and 21 s (864 k-points, 4 steps) on 16 vCPUs (Intel Xeon).", "r²SCAN single point with band energies (9 atoms, 480 k-points, bands at 539 k-points): 11 s on 16 vCPUs (AMD EPYC).", "Together these used 19 vCPU-minutes."]}}